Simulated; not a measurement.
{"formula": "C10H18Cu2N4O10", "space_group": "P-1", "property": "surface energy and band edges", "of": {"face": "(0 1 0)", "termination": "half a plane of H, with half a plane of H at 0.29 Å and O at 0.77 Å beneath it as cut"}, "method": {"name": "r²SCAN+rVV10 on a slab, with HSE06 for the band edges that are marked so", "program": "dft", "known_error": "Magnets with a gap are untested, and on ten faces of other crystals ionisation energies were on average 0.8 eV too low in r²SCAN and 0.4 eV off in HSE06, and up to 1.7 and 1.1 too low."}, "notes": ["The slab was started in the crystal's magnetic order, and no other was tried at the face.", "The band edges are the crystal's own, and leave out the face's states in the gap.", "Layers, chains or molecules can stay where the learned potential left them, with forces under the limit, so the outer atoms' moves are unsure.", "The moments are sizes, for each element's outermost atoms, however deep those lie. Each is within a sphere whose radius is about 0.4 of its atom's shortest bond, so a change in that bond at the face changes the value by that alone.", "The cut isn't flat, but goes round some atoms.", "The cut breaks only hydrogen bonds, 7.5 H···O (1.81 to 1.93 Å) per nm², for the two new faces together.", "The slab's atoms weren't shaken in DFT, so any distortion that orders the orbitals at the face may have been missed. In our tests with a U on six faces whose ions have a choice of orbitals, shaking lowered two surface energies, by 12 and 23%.", "The slab is bare and stoichiometric. A learned potential (PET-OMat) chose its cut and starting positions, from which r²SCAN+rVV10 relaxed it, with its middle held. A reconstruction may have been missed.", "The remaining notes are on the crystal's structure and ground state.", "r²SCAN binds monovalent Cu in oxides too weakly against divalent Cu and the metal, by about 0.1 eV for each Cu atom in our test against measurement. So it makes Cu₂O unstable against CuO and Cu, though the real one is stable.", "Without a U, the gap in r²SCAN+rVV10 of a compound with moments on an open d shell can be several times too narrow.", "r²SCAN+rVV10 can choose the wrong magnetic order, or give one to a crystal that really has none."], "caution": "Some of these results are doubtful; see the notes after them.", "values": {"surface_energy_J_per_m2": 0.24, "cleavage_energy_meV_per_A2": 30.0, "ionisation_energy_eV": 5.4, "electron_affinity_eV": 3.65, "ionisation_energy_hse06_eV": 6.54, "electron_affinity_hse06_eV": 2.66, "gap_at_face_eV": 1.65, "empty_surface_states_below_conduction_bottom_eV": 0.1, "tensile_surface_stress_averaged_over_directions_N_per_m": 0.2, "outer_atoms_move_out_from_slab_middle_A": {"H": -0.51}, "moment_within_spheres_of_topmost_atoms_μB": {"Cu": 0.66}, "their_moment_within_spheres_in_the_crystal_μB": {"Cu": 0.66}}, "structure": {"cell": {"a": 7.155, "b": 7.398, "c": 7.615, "alpha": 89.85, "beta": 77.56, "gamma": 81.79}, "sites": [["N", "2i", 0.0285, 0.2723, 0.1826], ["N", "2i", 0.382, 0.6568, 0.8007], ["H", "2i", -0.0376, 0.2915, 0.3154], ["H", "2i", 0.082, 0.3891, 0.1419], ["H", "2i", 0.1406, 0.1674, 0.1645], ["H", "2i", 0.1512, 0.6153, 0.3798], ["H", "2i", 0.1807, 0.0276, 0.4223], ["H", "2i", 0.1982, 0.4809, 0.5256], ["H", "2i", 0.3861, 0.6733, 0.6671], ["H", "2i", 0.385, 0.5199, 0.8235], ["H", "2i", 0.5043, 0.6901, 0.8322], ["Cu", "2i", 0.1545, 0.7974, 0.9605], ["C", "2i", 0.1571, 0.1885, 0.7374], ["C", "2i", 0.3214, 0.0183, 0.4559], ["C", "2i", 0.339, 0.0963, 0.6163], ["C", "2i", 0.4545, 0.8364, 0.1676], ["C", "2i", 0.4804, 0.9223, 0.3379], ["O", "2i", 0.0811, 0.3429, 0.7016], ["O", "2i", 0.0829, 0.0923, 0.8643], ["O", "2i", 0.241, 0.586, 0.4586], ["O", "2i", 0.2918, 0.8916, 0.1273], ["O", "2i", 0.4135, 0.278, 0.9185]], "relaxed_in": "r²SCAN+rVV10", "starting_structure": "a measured one from the Crystallography Open Database", "slab": {"atoms": 132, "thickness_A": 22.0, "surface_cell": {"a": 7.15, "b": 7.62, "gamma": 102.4}}}, "ground_state": {"method": "r²SCAN+rVV10", "program": "dft", "energy_above_hull_meV_per_atom": 117, "magnetic_order": "ferromagnetic", "kind_of_order_is_decided_in_this_method": false}, "notes_on_the_results": {"notes": ["Relaxing moves H atoms by up to 1.6 Å, so the values are of a face that has rearranged, and may no longer end as it was cut.", "Another cut of this face gives 0.28 J/m².", "The remaining notes are on the crystal's structure and ground state.", "The magnetic order is undecided, since the lowest states are too close to rank with confidence.", "The gap depends on the order: in r²SCAN+rVV10 and on the same k-points, another state, with opposed spins and no net moment, has a gap that is 0.09 eV wider."]}, "run_times": {"this_property": ["The learned potential PET-OMat, first guess at the structure, which DFT may not use (44 atoms): 26 s on 4 vCPUs (AMD EPYC).", "The learned potential PET-OMat, screening and relaxations of candidate slabs, 4 runs: from 4.8 min (at most 96 atoms, 1 face) to 24 min (at most 200 atoms, 9 faces) on 16 vCPUs, summing to 44 min.", "r²SCAN+rVV10 relaxation in a fixed cell, 10 runs (spin-polarised, cell with vacuum): from 76 s (88 atoms, 9 k-points, 10 steps) to 3.5 min (176 atoms, 6 k-points, 13 steps) on 16 vCPUs (AMD EPYC), summing to 22 min.", "r²SCAN+rVV10 single point, 18 runs (spin-polarised): from 10 s (44 atoms, 36 k-points) to 83 s (176 atoms, 6 k-points, cell with vacuum) on 16 vCPUs (AMD EPYC), summing to 12 min.", "r²SCAN+rVV10 single point with band energies, 6 runs (spin-polarised): from 14 s (44 atoms, 3×3×3 k-mesh, bands at 1 k-point) to 3.1 min (176 atoms, 6 k-points, bands at 17 k-points, cell with vacuum) on 16 vCPUs (AMD EPYC), summing to 12 min.", "HSE06 single point with band energies (44 atoms, 3×3×3 k-mesh, bands at 3 k-points, spin-polarised): 56 s on 16 vCPUs (AMD EPYC).", "HSE06 single point, 5 runs (4 k-points, spin-polarised, cell with vacuum): from 1.7 min (88 atoms) to 4.3 min (132 atoms) on 16 vCPUs (AMD EPYC), summing to 14 min.", "Together these used 28 vCPU-hours.", "These runs were for 5 cuts of its faces together."]}}